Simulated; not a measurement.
{"formula": "Ti3AuZn2", "space_group": "P4/mmm", "property": "electric field gradients and quadrupole couplings", "method": {"name": "r²SCAN", "program": "dft", "known_error": "These runs use the DFT code's usual PAW data, as the ground state did."}, "notes": ["The gradients are for atoms at rest. Vzz is the tensor's principal value of largest size. A coupling is the size of eQVzz/h, for the isotope's tabulated quadrupole moment Q (Stone, IAEA, INDC(NDS)-0833, 2021). A site's number counts its element's sites in the structure's order.", "Spin–orbit coupling is left out, which can move the gradients at and beside Au. In our tests it moved some heavy elements' by next to nothing, and Bi's in Bi₂Se₃ by over half.", "The gradients are those of the magnetic state, whose order, uneven filling of the orbitals or slight distortion can give a site a gradient or an asymmetry that the structure's symmetry forbids. Where it makes a site's atoms differ, the largest is given. An NQR line leaves out the hyperfine field of that order, which would split it.", "The remaining notes are on the crystal's structure and ground state.", "r²SCAN can give a metal moments that are too large, or that the real one lacks, and can choose the wrong order."], "caution": "Some of these results are doubtful; see the notes after them.", "structure": {"cell": {"a": 2.858, "c": 11.683}, "sites": [["Ti", "1a", 0, 0, 0], ["Ti", "2g", 0, 0, 0.3255], ["Au", "1d", 0.5, 0.5, 0.5], ["Zn", "2h", 0.5, 0.5, 0.1635]], "relaxed_in": "r²SCAN", "starting_structure": "a calculated one from the Alexandria database"}, "values": {"sites": {"Ti1": {"Vzz_1e21_V_per_m2": 1.77, "asymmetry": 0.0, "isotope": "49Ti", "quadrupole_coupling_size_MHz": 10.6, "highest_NQR_line_MHz": 2.27}, "Ti2": {"Vzz_1e21_V_per_m2": 1.98, "asymmetry": 0.0, "isotope": "49Ti", "quadrupole_coupling_size_MHz": 11.8, "highest_NQR_line_MHz": 2.54}, "Au": {"Vzz_1e21_V_per_m2": -17.4, "asymmetry": 0.0, "Vzz_axis": "along c", "isotope": "197Au", "quadrupole_coupling_size_MHz": 230, "highest_NQR_line_MHz": 115}, "Zn": {"Vzz_1e21_V_per_m2": -4.41, "asymmetry": 0.0, "isotope": "67Zn", "quadrupole_coupling_size_MHz": 13.0, "highest_NQR_line_MHz": 3.9}}}, "ground_state": {"method": "r²SCAN", "program": "dft", "energy_above_hull_meV_per_atom": 41, "magnetic_order": "antiferromagnetic", "kind_of_order_is_decided_in_this_method": false}, "notes_on_the_results": {"notes": ["At Au, a coarser mesh of k-points changes the gradient by 5%.", "By Löwdin's projections in the DFT code, Au's d orbitals hold 9.59 electrons, and dxy + dx²−y² − (dxz + dyz)/2 − dz² is +0.02, with z along the axis of Vzz. These counts move charge from anions to cations, so they compare only between sites with like neighbours, and to about 0.03 electron. A positive imbalance makes Vzz more positive, but uneven p orbitals, which aren't counted, often outweigh it.", "The gradient at Au is less sure than the known error says. Those of linear gold(I) were 11 to 38% too small, and those of square-planar gold(III) up to 1.9 mm/s off, most of all where the measured one is near zero.", "At Ti1, Ti2 and Zn, a coarser mesh of k-points may change the gradient by up to a quarter, or by 0.04 × 10²¹ V/m² where it is small.", "The remaining notes are on the crystal's structure and ground state.", "The magnetic order is undecided, since the lowest states are too close to rank with confidence."]}, "run_times": {"this_property": ["r²SCAN single point with electric field gradients (12 atoms, 968 k-points, spin-polarised): 5.4 min on 4 vCPUs (Intel Xeon).", "r²SCAN single point with electric field gradients on a coarser k-mesh as a check (12 atoms, 576 k-points, spin-polarised): 2.8 min on 4 vCPUs (Intel Xeon).", "r²SCAN single point (12 atoms, 576 k-points, spin-polarised): 29 s on 16 vCPUs (AMD EPYC).", "Together these used 41 vCPU-minutes."]}}